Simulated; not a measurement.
{"subject": "diamond with Sb on 3.12% of the C sites (5.5×10²¹ cm⁻³)", "series": ["Dopants on 3.12% of the C sites of diamond (5.5×10²¹ cm⁻³)", "Sb in diamond"], "host": {"name": "diamond", "space_group": "Fd-3m", "conventional_vectors_ang": {"a": [3.56, 0.0, 0.0], "b": [0.0, 3.56, 0.0], "c": [0.0, 0.0, 3.56]}, "about": "Its lattice was relaxed beforehand in our DFT code, with r²SCAN.", "conduction_edge_at": "0.73 of the way from Γ to X", "valence_edge_at": "Γ"}, "cell": {"about": "One neutral dopant in a periodic cell with the undoped lattice, so the dopants form an ordered array, all of them substitutional, with no pairs, clusters or compensating defects. It doesn't show whether so much can be dissolved, or how much of it would be active in a real sample. In particular, one neutral dopant can't form a negative DX centre by taking another's electron.", "formula": "C31Sb", "nearest_dopants_apart_ang": 6.2, "vectors_ang": [[-3.56, 3.56, 3.56], [3.56, -3.56, 3.56], [3.56, 3.56, -3.56]]}, "structure": {"method": "r²SCAN in VASP 6.6.1 (our patched build), on a k-mesh of 4×4×4, shifted off Γ, with our own optimiser. PBEsol first relaxed 6 starts with no symmetry in a cell of 64 atoms: the dopant on its site, with its neighbours moved out or in, with a bond broken in either of two ways, and shaken. r²SCAN then relaxed the lowest few there, each with the symmetry that it nearly had, and the best once more with no symmetry and a bond stretched. The lowest, and up to three others that might be lower at this concentration, were then relaxed in this cell. A form with less symmetry is taken only if it's lower by about 0.03 eV. In r²SCAN, a dopant whose valence differs from the replaced atom's began with a moment, and unless one is given lost it, or was lower without it. A hybrid's own relaxation, which wasn't run, might trap a carrier that this leaves free.", "site": "C site, beside 4 C", "point_group": "-43m", "keeps_the_site's_symmetry": true, "dopant's_move_ang": 0.0, "bonds_ang": ["C 1.876", "C 1.876", "C 1.876", "C 1.876"], "the_replaced_atom's_bonds_ang": ["C 1.541", "C 1.541", "C 1.541", "C 1.541"], "atoms_near_the_dopant_ang": ["Sb 0.000 0.000 0.000", "C -1.083 -1.083 -1.083", "C 1.083 1.083 -1.083", "C 1.083 -1.083 1.083", "C -1.083 1.083 1.083", "C 0.033 -1.830 1.830", "C 0.033 1.830 -1.830", "C -1.830 0.033 1.830", "C 1.830 1.830 -0.033", "C 1.830 -0.033 1.830", "C -1.830 1.830 0.033", "C -0.033 1.830 1.830", "C -0.033 -1.830 -1.830", "C 1.830 0.033 -1.830", "C 1.830 -1.830 0.033", "C -1.830 -0.033 -1.830", "C -1.830 -1.830 -0.033", "C -0.857 -2.681 0.857", "C 2.681 -0.857 -0.857", "C -0.857 0.857 -2.681", "C -2.682 -0.857 0.857", "C -2.682 0.857 -0.857", "C -0.857 2.681 -0.857", "C -0.857 -0.857 2.681", "C 2.681 0.857 0.857", "C 0.857 -0.857 -2.681", "C 0.857 -2.681 -0.857", "C 0.857 2.681 0.857", "C 0.857 0.857 2.681"]}, "lattice_strain": {"method": "r²SCAN in VASP 6.6.1 (our patched build): the doped cell's stress, less the undoped cell's and corrected for the plane waves' cutoff and the forces left on its atoms, over the host's stiffness. This is the strain that would free the cell, to first order, averaged over the dopant's orientations. It includes the free carriers' own effect. The bands below are at the undoped lattice, and the gap's further change is the undoped host's under this strain, in r²SCAN.", "known_error": "Against measured lattices, for 17 dopants in Si, Ge, diamond, GaAs, GaSb and two oxides, the median error in the strain over the dopants' density was 0.25 Å³, or 9%, with every sign right, which passed our check. In those oxides, Nb's in SrTiO₃ was 1% too large, and Sn's in In₂O₃ 37% too small. It has no layered host.", "mean_linear_strain_percent": 3.464, "linear_strain_over_the_dopants'_density_ang3": 6.25, "gap's_further_change_eV": -0.239}, "bands": {"method": "Each method is a self-consistent run in VASP 6.6.1 (our patched build) on the structure above, with a Gaussian smearing of 0.08 eV and no spin–orbit coupling. Our own script unfolds its orbitals by projecting them on the host's Bloch states. A doped cell's band edge is where most of the weight of the host's edge state has gone, so the dopant's own states may lie in the gap beyond it. Where the dopant splits degenerate states, an edge or valley is the mean of those that fold onto one k-point of the cell. Changes are from the same cell with no dopant, and an edge's own shift is against the mean potential at the cores of the host's atoms beyond the dopant's neighbours. A share on an atom is that of the weight within all the atoms' spheres. Carriers count as free where over half of their orbital (or 35%, if that gives a whole number of them) lies on the host's few states nearest the edge, or nearly all on its nearest dozen, and the edge itself holds some. Two filled orbitals that share one such state evenly count as one. The plane waves reach 430 eV, with the PAW files C_GW and Sb_GW. The undoped host's Fermi surface for that many carriers comes from fine k-meshes of its primitive cell, in the same method, at 0 K, and gives the rigid bands' values. The unfolded band's shift and slope at 4 pairs of k-points then give the values with the dopant, and those with the same carriers in a uniform background in its place. Those points lie away from the array's Bragg planes, on HSE06's surface for the nearest of 0.5, 1, 2 or 3 carriers in the cell. An ordered array also slows an orbital just by mixing in the host's states that it folds nearby, as a random alloy wouldn't. So the slope is divided by that which the same mixture of up to 14 of the nearest would have in the rigid bands. The Fermi level and the edges keep the array's repulsion between those states, except among nearly level ones, whose mean is taken. The optical mass is ne²/ε₀ωp², with ωp unscreened, so a measured plasma edge lies lower by about √ε∞. It has no enhancement by phonons. None of these functionals has the carriers' dynamical screening, which narrows a real doped crystal's gap, and only the hybrid has part of their exchange. The array folds host states near the conduction edge onto each other, and the dopant's self-consistent potential mixes them. The scattering potential is the root-mean-square matrix element between those that first become nearly level, about 0.34 eV from the edge and 1.25 Å⁻¹ apart, times the cell's volume. Where a second band is nearly level at the same wavevector, the mean includes the element with it too, which may be zero by symmetry. In the Born approximation the rate of scattering between them goes as its square. It isn't a mobility, and says nothing of scattering between other states. It's left out where the dopant mixes them strongly with further levels.", "known_error": "The masses missed our check against measured plasma energies: for 10 pairs of host and dopant, HSE06's median error was 32%, and the meta-GGAs' 19 to 34%. In HSE06, Mo in In₂O₃ got no mass, and counts as a miss. P in Ge was within 1%, Sn in In₂O₃ about 10% too light, C in GaAs 45% too heavy, and Nb in SrTiO₃ 65% too light. Two labs' masses for Al in ZnO themselves differ by a factor of 1.8. The rise of the absorption edge, or of the Fermi level over the valence edge, missed our check: for 10 donors in oxides and GaN, HSE06's was always above the measured one, by a median of 0.24 eV, or 82%, and the meta-GGAs' by 0.23 to 0.29 eV. It had the right order in 39 of the 41 pairs of one lab's samples that differ by over 0.05 eV. The gap's narrowing by carriers missed our check: for Si in β-Ga₂O₃ and Zn in GaAs, HSE06 gave only about 12% of that inferred from measurements, and the meta-GGAs about 5%. In our tests on F in ZnO and Al in Si, a cutoff of 620 eV with finer grids moved the meta-GGAs' change of gap, Fermi level and mass by at most 1%. For Al in 54 atoms of Si, a finer k-mesh moved HSE06's by 3%, 1% and under 1%. The array's shape matters. For 147 dopants in two shapes of cell, scaled to one concentration, r²SCAN's change of gap differed by a median of 0.012 eV (28% of it), and for one in ten by over 0.04 eV, or more than its own size. Between two shapes of cell, for 120 donors and acceptors in r²SCAN, the dopant's effect on the Fermi level differed by a median of 0.006 eV (2% of its depth), and for one in ten by over 0.04 eV (9%). Its effect on the mass differed by under 4% of the mass for nine in ten.", "HSE06, a screened hybrid": {"k_mesh": "3×3×3, through Γ", "spin": "It was run without spin.", "outcome": "Each dopant gives 1 free electron to the host's conduction band, or 5.5×10²¹ cm⁻³.", "undoped_gap_eV": 5.296, "gap_change_eV": -0.671, "conduction_edge": {"shift_eV": -0.401, "weight_kept_percent": 91, "on_the_dopant_percent": 21.0}, "valence_edge": {"shift_eV": 0.27, "weight_kept_percent": 81, "on_the_dopant_percent": 14.0, "split_between": [{"shift_eV": -2.014, "weight_percent": 12}, {"shift_eV": 0.27, "weight_percent": 81}]}, "free_electrons": {"with_the_dopant": {"fermi_level_above_the_conduction_edge_eV": 0.565, "fermi_level_above_the_valence_edge_eV": 5.19, "optical_mass_in_electron_masses": 0.503, "unscreened_plasma_energy_eV": 3.9}, "undoped_in_a_uniform_background": {"gap_change_eV": -0.117, "fermi_level_above_the_conduction_edge_eV": 0.67, "optical_mass_in_electron_masses": 0.453, "unscreened_plasma_energy_eV": 4.11}, "undoped_with_rigid_bands": {"fermi_level_above_the_conduction_edge_eV": 0.654, "optical_mass_in_electron_masses": 0.466, "unscreened_plasma_energy_eV": 4.05, "states_at_the_fermi_level_per_eV_cm3": 1.5e+22}}, "band_at_the_fermi_surface": {"slope_over_the_undoped_band's": 0.93, "at_each_pair_of_k_points": [0.92, 0.93, 0.93, 0.92], "with_only_the_seven_nearest_put_down_to_the_array": 0.91, "with_the_array's_own_slowing": 0.84, "weight_kept_percent": 82, "on_the_dopant_percent": 22.0, "mostly_in_its_shell": "d", "on_the_replaced_atom_when_undoped_percent": 3.1}, "scattering_potential_for_electrons_eV_ang3": 20.0, "notes": ["The dopant's effect on the Fermi level's depth is uncertain. Against the uniform background it's -0.11 eV by the sampled k-points, but -0.21 eV by the two cells' own k-meshes, of a depth of 0.57 eV."]}, "r²SCAN, a meta-GGA": {"k_mesh": "6×6×6, shifted off Γ", "spin": "It was run without spin.", "outcome": "Each dopant gives 1 free electron to the host's conduction band, or 5.5×10²¹ cm⁻³.", "undoped_gap_eV": 4.331, "gap_change_eV": -0.543, "conduction_edge": {"shift_eV": -0.289, "weight_kept_percent": 90, "on_the_dopant_percent": 19.0}, "valence_edge": {"shift_eV": 0.254, "weight_kept_percent": 81, "on_the_dopant_percent": 13.0, "split_between": [{"shift_eV": -2.005, "weight_percent": 11}, {"shift_eV": 0.254, "weight_percent": 81}]}, "free_electrons": {"with_the_dopant": {"fermi_level_above_the_conduction_edge_eV": 0.546, "fermi_level_above_the_valence_edge_eV": 4.333, "optical_mass_in_electron_masses": 0.516, "unscreened_plasma_energy_eV": 3.85}, "undoped_in_a_uniform_background": {"gap_change_eV": -0.029, "fermi_level_above_the_conduction_edge_eV": 0.643, "optical_mass_in_electron_masses": 0.465, "unscreened_plasma_energy_eV": 4.05}, "undoped_with_rigid_bands": {"fermi_level_above_the_conduction_edge_eV": 0.642, "optical_mass_in_electron_masses": 0.466, "unscreened_plasma_energy_eV": 4.05, "states_at_the_fermi_level_per_eV_cm3": 1.5e+22}, "rigid_bands'_change_with_spin_orbit_coupling": {"fermi_level's_depth_eV": 0.0, "optical_mass_percent": 0}}, "band_at_the_fermi_surface": {"slope_over_the_undoped_band's": 0.9, "at_each_pair_of_k_points": [0.89, 0.91, 0.91, 0.9], "with_only_the_seven_nearest_put_down_to_the_array": 0.89, "with_the_array's_own_slowing": 0.83, "weight_kept_percent": 82, "on_the_dopant_percent": 20.0, "mostly_in_its_shell": "d", "on_the_replaced_atom_when_undoped_percent": 3.1}, "scattering_potential_for_electrons_eV_ang3": 21.0, "notes": ["The dopant's effect on the Fermi level's depth is uncertain, as another method's note shows."]}, "TASK, a meta-GGA made for band gaps": {"k_mesh": "6×6×6, shifted off Γ", "spin": "It was run without spin.", "outcome": "Each dopant gives 1 free electron to the host's conduction band, or 5.5×10²¹ cm⁻³.", "undoped_gap_eV": 4.302, "gap_change_eV": -0.538, "conduction_edge": {"shift_eV": -0.268, "weight_kept_percent": 90, "on_the_dopant_percent": 17.0}, "valence_edge": {"shift_eV": 0.27, "weight_kept_percent": 82, "on_the_dopant_percent": 12.0, "split_between": [{"shift_eV": -2.214, "weight_percent": 10}, {"shift_eV": 0.27, "weight_percent": 82}]}, "free_electrons": {"with_the_dopant": {"fermi_level_above_the_conduction_edge_eV": 0.58, "fermi_level_above_the_valence_edge_eV": 4.343, "optical_mass_in_electron_masses": 0.477, "unscreened_plasma_energy_eV": 4.0}, "undoped_in_a_uniform_background": {"gap_change_eV": -0.037, "fermi_level_above_the_conduction_edge_eV": 0.674, "optical_mass_in_electron_masses": 0.434, "unscreened_plasma_energy_eV": 4.19}, "undoped_with_rigid_bands": {"fermi_level_above_the_conduction_edge_eV": 0.674, "optical_mass_in_electron_masses": 0.435, "unscreened_plasma_energy_eV": 4.19, "states_at_the_fermi_level_per_eV_cm3": 1.4e+22}}, "band_at_the_fermi_surface": {"slope_over_the_undoped_band's": 0.91, "at_each_pair_of_k_points": [0.89, 0.91, 0.92, 0.91], "with_only_the_seven_nearest_put_down_to_the_array": 0.9, "with_the_array's_own_slowing": 0.84, "weight_kept_percent": 83, "on_the_dopant_percent": 18.0, "mostly_in_its_shell": "d", "on_the_replaced_atom_when_undoped_percent": 3.1}, "scattering_potential_for_electrons_eV_ang3": 24.0, "notes": ["The dopant's effect on the Fermi level's depth is uncertain, as another method's note shows."]}, "LAK, a meta-GGA made for gaps and bonding": {"k_mesh": "6×6×6, shifted off Γ", "spin": "It was run without spin.", "outcome": "Each dopant gives 1 free electron to the host's conduction band, or 5.5×10²¹ cm⁻³.", "undoped_gap_eV": 4.751, "gap_change_eV": -0.61, "conduction_edge": {"shift_eV": -0.303, "weight_kept_percent": 90, "on_the_dopant_percent": 19.0}, "valence_edge": {"shift_eV": 0.307, "weight_kept_percent": 80, "on_the_dopant_percent": 14.0, "split_between": [{"shift_eV": -1.997, "weight_percent": 12}, {"shift_eV": 0.307, "weight_percent": 80}]}, "free_electrons": {"with_the_dopant": {"fermi_level_above_the_conduction_edge_eV": 0.535, "fermi_level_above_the_valence_edge_eV": 4.676, "optical_mass_in_electron_masses": 0.508, "unscreened_plasma_energy_eV": 3.88}, "undoped_in_a_uniform_background": {"gap_change_eV": -0.03, "fermi_level_above_the_conduction_edge_eV": 0.633, "optical_mass_in_electron_masses": 0.46, "unscreened_plasma_energy_eV": 4.07}, "undoped_with_rigid_bands": {"fermi_level_above_the_conduction_edge_eV": 0.633, "optical_mass_in_electron_masses": 0.461, "unscreened_plasma_energy_eV": 4.07, "states_at_the_fermi_level_per_eV_cm3": 1.5e+22}}, "band_at_the_fermi_surface": {"slope_over_the_undoped_band's": 0.91, "at_each_pair_of_k_points": [0.89, 0.91, 0.91, 0.91], "with_only_the_seven_nearest_put_down_to_the_array": 0.89, "with_the_array's_own_slowing": 0.83, "weight_kept_percent": 82, "on_the_dopant_percent": 20.0, "mostly_in_its_shell": "d", "on_the_replaced_atom_when_undoped_percent": 3.1}, "scattering_potential_for_electrons_eV_ang3": 22.0, "notes": ["The dopant's effect on the Fermi level's depth is uncertain. Against the uniform background it's -0.10 eV by the sampled k-points, but -0.07 eV by the two cells' own k-meshes, of a depth of 0.54 eV."]}, "agreement": "The methods agree on the number of free carriers. At the undoped lattice the gap narrows in HSE06, r²SCAN, TASK and LAK. Against the rigid bands', the optical mass rises in HSE06, r²SCAN, TASK and LAK."}, "run_times": ["PBEsol relaxation of a doped cell in VASP, 6 runs (64 atoms): 91 to 350 s each on 8 vCPUs (AMD EPYC, Intel Xeon).", "r²SCAN relaxation of a doped cell in VASP, 2 runs (32 to 64 atoms): 177 to 432 s each on 8 vCPUs (AMD EPYC).", "r²SCAN relaxation of a doped cell in VASP (64 atoms): 922 s on 32 vCPUs (AMD EPYC).", "r²SCAN bands of the doped cell in VASP (32 atoms): 155 s on 8 vCPUs (AMD EPYC).", "r²SCAN stress of the doped cell in VASP (32 atoms): 160 s on 8 vCPUs (AMD EPYC).", "r²SCAN stress of the undoped cell in VASP (32 atoms): 133 s on 8 vCPUs (AMD EPYC).", "r²SCAN bands of the undoped cell in VASP (32 atoms): 148 s on 16 vCPUs (AMD EPYC).", "r²SCAN bands of the undoped cell with carriers in a uniform background in VASP (32 atoms): 148 s on 8 vCPUs (AMD EPYC).", "TASK bands of the doped cell in VASP (32 atoms): 178 s on 8 vCPUs (AMD EPYC).", "TASK bands of the undoped cell in VASP (32 atoms): 151 s on 16 vCPUs (AMD EPYC).", "TASK bands of the undoped cell with carriers in a uniform background in VASP (32 atoms): 164 s on 8 vCPUs (AMD EPYC).", "LAK bands of the doped cell in VASP (32 atoms): 169 s on 8 vCPUs (AMD EPYC).", "LAK bands of the undoped cell in VASP (32 atoms): 89 s on 16 vCPUs (AMD EPYC).", "LAK bands of the undoped cell with carriers in a uniform background in VASP (32 atoms): 126 s on 8 vCPUs (AMD EPYC).", "HSE06 bands of the doped cell in VASP (32 atoms): 931 s on 16 vCPUs (Intel Xeon).", "HSE06 bands of the undoped cell in VASP (32 atoms): 413 s on 32 vCPUs (AMD EPYC).", "HSE06 bands of the undoped cell with carriers in a uniform background in VASP (32 atoms): 297 s on 32 vCPUs (AMD EPYC)."]}